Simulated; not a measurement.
{"formula": "YPd4In6", "space_group": "I-42m", "property": "relaxed structure and formation energy", "method": {"name": "r²SCAN", "program": "dft", "known_error": "On alloys and other crystals with few anions or none in our tests, it missed measured formation enthalpies by 0.05 eV per atom and volumes by 1.5% on average. Its competing phases and elements may have used any of our builds. Put on one zero, their energies agreed within 0.13 meV per atom in nine of ten, but about one magnetic run in fifty ended in another state."}, "notes": ["The hull is built from a list of measured and predicted phases of these elements, in the same method. Most of those were relaxed by a learned potential and then loosely by DFT, which in a few left the potential's cell as it was.", "In our tests the cohesive energies of 22 transition metals missed by 0.4 eV per atom on average, and a compound carries its elements' errors in proportion.", "The states at the Fermi level are averaged over about 0.1 eV.", "A label such as In1 counts that element's sites, in the structure's order.", "The formation energy is relative to hcp Y (ferromagnetic in r²SCAN, unlike the real metal; the moments lower that metal by about 40 meV per Y atom), fcc Pd (ferromagnetic in r²SCAN, unlike the real metal; the moments lower that metal by about 10 meV per Pd atom) and tetragonal In.", "Our list of phases has no other structure of this formula, so none was compared."], "values": {"formation_energy_eV_per_atom": -0.589, "energy_above_hull_meV_per_atom": 53, "cohesive_energy_eV_per_atom": 3.76, "band_gap_eV": 0.0, "states_at_fermi_level_per_eV_per_atom": 0.33, "unenhanced_sommerfeld_coefficient_mJ_per_K2_per_mol_of_atoms": 0.77, "density_g_per_cm3": 8.32, "volume_Å3_per_atom": 21.85, "magnetic_order": "none", "dimensions_of_bonding": 3, "is_polar": false, "nearest_neighbours_Å": {"Pd–In": 2.64, "Y–Pd": 3.22}, "neighbours": {"Y": "4 Pd at 3.22 Å and 12 In (4 at 3.34, 4 at 3.48 and 4 at 3.85 Å)", "Pd": "6 In at 2.64 to 2.78 Å, 2 Pd at 2.90 Å and 1 Y at 3.22 Å", "In1": "4 Pd at 2.65 Å, 4 In at 3.30 Å and 2 Y at 3.48 Å", "In2": "4 Pd (1 at 2.64, 1 at 2.77 and 2 at 2.78 Å), 3 In (2 at 3.30 and 1 at 3.33 Å) and 2 Y at 3.34 and 3.85 Å [4 more In at 3.76 Å]"}, "lowest_mixture_of_other_formulas": [{"formula": "Pd2In3", "space_group": "P-3m1", "share_of_atoms": 0.606, "formation_energy_eV_per_atom": -0.556, "structure_is_from": "the Materials Project"}, {"formula": "YPdIn2", "space_group": "I4mm", "share_of_atoms": 0.303, "formation_energy_eV_per_atom": -0.771, "structure_is_by_analogy": true}, {"formula": "YPd3In2", "space_group": "Pnma", "share_of_atoms": 0.091, "formation_energy_eV_per_atom": -0.791, "structure_is_by_analogy": true}], "energy_above_that_mixture_meV_per_atom": 53}, "structure": {"cell": {"a": 6.967, "c": 9.902}, "sites": [["Y", "2a", 0, 0, 0], ["Pd", "8i", 0.1812, 0.1812, 0.4279], ["In", "4c", 0, 0.5, 0], ["In", "8i", 0.169, 0.169, 0.7072]], "relaxed_in": "r²SCAN", "before_relaxation": {"source": "a guess, made by putting other elements into a known structure and scaling its cell", "space_group": "I-42m", "cell": {"a": 6.979, "c": 10.013}, "sites": [["Y", "2a", 0, 0, 0], ["Pd", "8i", 0.1653, 0.1653, 0.432], ["In", "4c", 0, 0.5, 0], ["In", "8i", 0.1794, 0.1794, 0.7118]]}}, "notes_on_the_results": {"notes": ["DFT reaches this structure both by itself and after a learned potential has taken the relaxation's first steps. No distortion of lower symmetry was looked for, except any that an order of spins or orbitals brings, so the crystal may be unstable against one.", "No lower state came from starting with parallel spins."]}, "run_times": {"relaxation_and_ground_state": ["The learned potential PET-MAD, first guess at the structure, which DFT may not use (11 atoms): 18 s on 4 vCPUs (AMD EPYC).", "r²SCAN single point, 6 runs (11 atoms): from 14 s (5×5×5 k-mesh, light settings) to 39 s (75 k-points, spin-polarised) on 4 vCPUs (Intel Xeon), summing to 2.8 min.", "r²SCAN relaxation (11 atoms, 192 k-points, 5 steps): 12 s on 16 vCPUs (AMD EPYC).", "r²SCAN relaxation (11 atoms, 75 k-points, 5 steps): 21 s on 4 vCPUs (Intel Xeon).", "r²SCAN single point with band energies (11 atoms, 200 k-points, bands at 106 k-points): 15 s on 16 vCPUs (AMD EPYC).", "Together these used 21 vCPU-minutes."]}}